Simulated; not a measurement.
{"formula": "Rb4SiO4", "space_group": "C2/c", "property": "orbital make-up of the electronic states", "method": {"name": "r²SCAN, with Löwdin's projections of the states", "program": "our DFT code", "known_error": "In our tests on 61 crystals, our DFT code and VASP agreed within 0.05 eV on a centre and 1 point on a share nine times in ten, but another choice of orbitals often changes a share by 10 to 60% of itself, and typically moves a centre by 0.1 eV, or by 0.3 for an early metal's d and 0.7 for a metal's p."}, "notes": ["Our DFT code projects the states on free atoms' orbitals, made orthogonal by Löwdin's method, and our own script averages over energy, so counts and shares are approximate.", "A shell's centre is the mean energy of the middle 80% of its filled states, over all its element's atoms, and its marks are the means around their 10% and 90% points. Its count includes its share of the bonds, so a formally empty shell has one too.", "What a shell has below the lowest energy that is counted, as in the 2s bands of N, O and F, is left out, so its count can be short.", "Energies are from the valence-band top, and states are counted down to −12 eV, or −17 for Rb 4p. A shell may have gaps between its marks, so its centre is a mean and needn't be a level. Weight in a distant band can pull a mark far out, and the centre too.", "The shares of the highest filled and the lowest empty state are means over any states that are degenerate with them. Those within 0.3 eV can differ, since a flatter band nearby can outweigh that state.", "These states are calculated without spin–orbit coupling, which would split Rb 4p.", "The remaining notes are on the crystal's structure and ground state.", "The gap in r²SCAN is typically 20 to 30% too narrow, by our tests."], "caution": "Some of these results are doubtful; see the notes after them.", "structure": {"cell": {"a": 6.74, "b": 12.029, "c": 9.265, "beta": 106.03}, "sites": [["Rb", "8f", 0.1271, 0.1119, 0.4501], ["Rb", "8f", 0.2041, 0.3615, 0.1358], ["Si", "4e", 0, 0.6338, 0.25], ["O", "8f", 0.0597, 0.2832, 0.6254], ["O", "8f", 0.2014, 0.4445, 0.8326]], "relaxed_in": "r²SCAN", "starting_structure": "a calculated one from the Alexandria database"}, "values": {"filled_shells": {"Rb 4p": {"electrons_per_atom": 5.9, "centre_eV": -10.29, "lower_mark_eV": -10.9, "upper_mark_eV": -9.9}, "Si 3p": {"electrons_per_atom": 0.9, "centre_eV": -2.97, "lower_mark_eV": -3.8, "upper_mark_eV": -2.1}, "O 2p": {"electrons_per_atom": 5.3, "centre_eV": -1.48, "lower_mark_eV": -3.7, "upper_mark_eV": -0.2}}, "shares_within_0.3_eV_of_the_valence_band_top_percent": {"O 2p": 96, "the rest": 4}, "shares_within_0.3_eV_of_the_conduction_band_bottom_percent": {"O 2p": 2, "the rest": 98}, "shares_of_the_highest_filled_state_percent": {"O 2p": 97, "the rest": 3}, "shares_of_the_lowest_empty_state_percent": {"the rest": 100}}, "ground_state": {"method": "r²SCAN", "program": "our DFT code", "energy_above_hull_meV_per_atom": 0, "magnetic_order": "none"}, "notes_on_the_results": {"notes": ["The highest energy at which Rb 4p holds most of the states is −9.76 eV, and the next band begins 4.75 eV above that.", "The rest of the states lies in shells that aren't named, such as most elements' outer s, or in no orbital, as between the atoms. At the conduction-band bottom it is so large that the named shells are a poor description. Most metals' empty p shells aren't projected on, so their neighbours' counts and shares take in part of that weight."]}, "run_times": {"this_property": ["Our DFT code, r²SCAN single point with density of states (18 atoms, 75 k-points, 700-point k-mesh for the density of states): 39 s on 16 vCPUs (AMD EPYC)."]}}